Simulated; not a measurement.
{"series": "The cleavage of C16 CuAl2", "what_changes": "the plane", "about": "These values are gathered from the members' own records, and the series may have further members that aren't given here. A pair of members is compared in the methods that have both. The methods disagree on it if two put it in opposite orders, each by more than any stated margin, and it's otherwise too close to tell if one is within that margin. Signs are counted likewise. A percentage is null where the mean size is within the margin. Agreement between methods doesn't show that they're right.", "quantities": [{"quantity": "the lowest relaxed work of separation, in J/m²", "methods_and_checks": ["The work of separation is the energy to part the crystal at a cut, per unit area, and so is the sum of the two new faces' energies. The rigid one moves the two sides apart with no atom relaxed, and the traction is its slope with the opening. r²SCAN relaxed a member in VASP 6.6.1 (a patched build), and any other functional is a single point on its structures, strained to its own lattice but for HSE06 and r²SCAN+rVV10. The main method missed its check against published measurements, most of them taken from abstracts or at second hand: Griffith's toughness was off by 64% (1.3 MPa√m) at the median of 12 measured planes of metallic crystals, and too low in 9, as plastic flow adds to the real one, and the order was right in 60% of the pairs whose measurements differ by over 30%. The plane of lowest toughness was one that is seen to cleave most readily in 36 of 47 crystals."], "members": [{"member": "(1 1 0)", "r2SCAN": 2.42, "PBEsol": 2.62, "RPBE": 1.999, "r2SCAN+rVV10": 2.79}, {"member": "(1 0 1)", "r2SCAN": 2.45, "PBEsol": 2.65, "RPBE": 1.992, "r2SCAN+rVV10": 2.83}, {"member": "(1 0 0)", "note": "No wider cell was searched.", "r2SCAN": 2.92, "PBEsol": 3.11, "RPBE": 2.36, "r2SCAN+rVV10": 3.32}, {"member": "(0 0 1)", "note": "No wider cell was searched.", "r2SCAN": 2.85, "PBEsol": 3.04, "RPBE": 2.28, "r2SCAN+rVV10": 3.25}], "agreement": {"margin": 0.03, "all methods": {"on_each_member's_sign": {"agree": 4, "disagree": 0}, "on_each_pair's_order": {"agree": 5, "disagree": 0, "too_close_to_tell": 1}}, "PBEsol against r2SCAN": {"on_each_member's_sign": {"agree": 4, "disagree": 0}, "on_each_pair's_order": {"agree": 5, "disagree": 0, "too_close_to_tell": 1}, "mean_difference": 0.195, "mean_absolute_difference_as_percent_of_the_mean_size": 7.3, "mean_absolute_difference_in_changes_between_members_as_percent_of_their_mean_size": 2.1}, "RPBE against r2SCAN": {"on_each_member's_sign": {"agree": 4, "disagree": 0}, "on_each_pair's_order": {"agree": 5, "disagree": 0, "too_close_to_tell": 1}, "mean_difference": -0.502, "mean_absolute_difference_as_percent_of_the_mean_size": 18.9, "mean_absolute_difference_in_changes_between_members_as_percent_of_their_mean_size": 28.9}, "r2SCAN+rVV10 against r2SCAN": {"on_each_member's_sign": {"agree": 4, "disagree": 0}, "on_each_pair's_order": {"agree": 5, "disagree": 0, "too_close_to_tell": 1}, "mean_difference": 0.387, "mean_absolute_difference_as_percent_of_the_mean_size": 14.6, "mean_absolute_difference_in_changes_between_members_as_percent_of_their_mean_size": 5.8}}}, {"quantity": "the rigid work of separation, in J/m²", "methods_and_checks": ["The work of separation is the energy to part the crystal at a cut, per unit area, and so is the sum of the two new faces' energies. The rigid one moves the two sides apart with no atom relaxed, and the traction is its slope with the opening. r²SCAN relaxed a member in VASP 6.6.1 (a patched build), and any other functional is a single point on its structures, strained to its own lattice but for HSE06 and r²SCAN+rVV10. The main method missed its check against published measurements, most of them taken from abstracts or at second hand: Griffith's toughness was off by 64% (1.3 MPa√m) at the median of 12 measured planes of metallic crystals, and too low in 9, as plastic flow adds to the real one, and the order was right in 60% of the pairs whose measurements differ by over 30%. The plane of lowest toughness was one that is seen to cleave most readily in 36 of 47 crystals."], "members": [{"member": "(1 1 0)", "r2SCAN": 2.52, "PBEsol": 2.7, "RPBE": 2.09, "r2SCAN+rVV10": 2.89}, {"member": "(1 0 1)", "r2SCAN": 2.58, "PBEsol": 2.72, "RPBE": 2.09, "r2SCAN+rVV10": 2.95}, {"member": "(1 0 0)", "note": "No wider cell was searched.", "r2SCAN": 3.31, "PBEsol": 3.45, "RPBE": 2.7, "r2SCAN+rVV10": 3.7}, {"member": "(0 0 1)", "note": "No wider cell was searched.", "r2SCAN": 3.19, "PBEsol": 3.29, "RPBE": 2.54, "r2SCAN+rVV10": 3.57}], "agreement": {"margin": 0.03, "all methods": {"on_each_member's_sign": {"agree": 4, "disagree": 0}, "on_each_pair's_order": {"agree": 5, "disagree": 0, "too_close_to_tell": 1}}, "PBEsol against r2SCAN": {"on_each_member's_sign": {"agree": 4, "disagree": 0}, "on_each_pair's_order": {"agree": 5, "disagree": 0, "too_close_to_tell": 1}, "mean_difference": 0.14, "mean_absolute_difference_as_percent_of_the_mean_size": 4.8, "mean_absolute_difference_in_changes_between_members_as_percent_of_their_mean_size": 8.1}, "RPBE against r2SCAN": {"on_each_member's_sign": {"agree": 4, "disagree": 0}, "on_each_pair's_order": {"agree": 5, "disagree": 0, "too_close_to_tell": 1}, "mean_difference": -0.545, "mean_absolute_difference_as_percent_of_the_mean_size": 18.8, "mean_absolute_difference_in_changes_between_members_as_percent_of_their_mean_size": 26.2}, "r2SCAN+rVV10 against r2SCAN": {"on_each_member's_sign": {"agree": 4, "disagree": 0}, "on_each_pair's_order": {"agree": 6, "disagree": 0}, "mean_difference": 0.378, "mean_absolute_difference_as_percent_of_the_mean_size": 13.0, "mean_absolute_difference_in_changes_between_members_as_percent_of_their_mean_size": 2.3}}}, {"quantity": "the peak of the rigid traction, in GPa", "methods_and_checks": ["The work of separation is the energy to part the crystal at a cut, per unit area, and so is the sum of the two new faces' energies. The rigid one moves the two sides apart with no atom relaxed, and the traction is its slope with the opening. r²SCAN relaxed a member in VASP 6.6.1 (a patched build), and any other functional is a single point on its structures, strained to its own lattice but for HSE06 and r²SCAN+rVV10. The main method missed its check against published measurements, most of them taken from abstracts or at second hand: Griffith's toughness was off by 64% (1.3 MPa√m) at the median of 12 measured planes of metallic crystals, and too low in 9, as plastic flow adds to the real one, and the order was right in 60% of the pairs whose measurements differ by over 30%. The plane of lowest toughness was one that is seen to cleave most readily in 36 of 47 crystals."], "members": [{"member": "(1 1 0)", "r2SCAN": 17.0, "PBEsol": 16.9, "RPBE": 14.5, "r2SCAN+rVV10": 17.7}, {"member": "(1 0 1)", "r2SCAN": 17.0, "PBEsol": 16.6, "RPBE": 14.1, "r2SCAN+rVV10": 17.6}, {"member": "(1 0 0)", "note": "No wider cell was searched.", "r2SCAN": 19.3, "PBEsol": 18.9, "RPBE": 16.0, "r2SCAN+rVV10": 20.0}, {"member": "(0 0 1)", "note": "No wider cell was searched.", "r2SCAN": 19.0, "PBEsol": 18.2, "RPBE": 15.0, "r2SCAN+rVV10": 19.7}], "agreement": {"margin": 0.3, "all methods": {"on_each_member's_sign": {"agree": 4, "disagree": 0}, "on_each_pair's_order": {"agree": 4, "disagree": 0, "too_close_to_tell": 2}}, "PBEsol against r2SCAN": {"on_each_member's_sign": {"agree": 4, "disagree": 0}, "on_each_pair's_order": {"agree": 4, "disagree": 0, "too_close_to_tell": 2}, "mean_difference": -0.425, "mean_absolute_difference_as_percent_of_the_mean_size": 2.4, "mean_absolute_difference_in_changes_between_members_as_percent_of_their_mean_size": 23.6}, "RPBE against r2SCAN": {"on_each_member's_sign": {"agree": 4, "disagree": 0}, "on_each_pair's_order": {"agree": 4, "disagree": 0, "too_close_to_tell": 2}, "mean_difference": -3.18, "mean_absolute_difference_as_percent_of_the_mean_size": 17.6, "mean_absolute_difference_in_changes_between_members_as_percent_of_their_mean_size": 55.1}, "r2SCAN+rVV10 against r2SCAN": {"on_each_member's_sign": {"agree": 4, "disagree": 0}, "on_each_pair's_order": {"agree": 4, "disagree": 0, "too_close_to_tell": 2}, "mean_difference": 0.675, "mean_absolute_difference_as_percent_of_the_mean_size": 3.7, "mean_absolute_difference_in_changes_between_members_as_percent_of_their_mean_size": 3.4}}}, {"quantity": "Griffith's toughness at its least, in MPa√m", "methods_and_checks": ["The work of separation is the energy to part the crystal at a cut, per unit area, and so is the sum of the two new faces' energies. The rigid one moves the two sides apart with no atom relaxed, and the traction is its slope with the opening. r²SCAN relaxed a member in VASP 6.6.1 (a patched build), and any other functional is a single point on its structures, strained to its own lattice but for HSE06 and r²SCAN+rVV10. The main method missed its check against published measurements, most of them taken from abstracts or at second hand: Griffith's toughness was off by 64% (1.3 MPa√m) at the median of 12 measured planes of metallic crystals, and too low in 9, as plastic flow adds to the real one, and the order was right in 60% of the pairs whose measurements differ by over 30%. The plane of lowest toughness was one that is seen to cleave most readily in 36 of 47 crystals."], "members": [{"member": "(1 1 0)", "r2SCAN": 0.6}, {"member": "(1 0 1)", "r2SCAN": 0.6}, {"member": "(1 0 0)", "note": "No wider cell was searched.", "r2SCAN": 0.65}, {"member": "(0 0 1)", "note": "No wider cell was searched.", "r2SCAN": 0.65}]}]}